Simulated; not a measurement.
{"formula": "MgB7", "space_group": "Imma", "property": "self-trapping of a carrier as a small polaron", "of": {"carrier": "electron"}, "method": {"name": "r²SCAN supercell at one k-point, searched from several distortions in PBEsol, with the carrier's self-interaction avoided by taking its energy from an orbital of the distorted, neutral cell and its forces from a run with a twentieth of it", "program": "VASP 6.6.1, with our DFT code for the permittivities", "known_error": "In 34 cases in oxides and halides, of which only three were free holes, it agreed with measurement on whether a carrier traps itself."}, "notes": ["A starting distortion around a single atom was calculated for Mg, and for no other element.", "Only a few of the crystal's bonds and sites were distorted, so a trap elsewhere isn't ruled out.", "The remaining notes are on the crystal's structure and ground state.", "The gap in r²SCAN is typically 20 to 30% too narrow, by our tests."], "structure": {"cell": {"a": 5.957, "b": 10.437, "c": 8.1}, "sites": [["Mg", "4c", 0.25, 0.25, 0.25], ["Mg", "4e", 0, 0.25, 0.6347], ["B", "8h", 0, 0.0825, 0.1761], ["B", "8h", 0, 0.1411, 0.3843], ["B", "8h", 0, 0.1662, 0.9755], ["B", "16j", 0.1557, 0.0637, 0.8368], ["B", "16j", 0.2468, 0.078, 0.0447]], "relaxed_in": "r²SCAN", "starting_structure": "a measured one from the Crystallography Open Database"}, "values": {"trapping_energy_eV": 0.0}, "ground_state": {"method": "r²SCAN", "program": "our DFT code", "energy_above_hull_meV_per_atom": 0, "magnetic_order": "none"}, "notes_on_the_results": {"notes": ["The supercell has 128 atoms, and its images lie 10.1 Å apart. In that cell, at one mean-value k-point, away from Γ, VASP relaxed three starting distortions with PBEsol, in which none bound the electron, and then the likeliest of them with r²SCAN. In r²SCAN, at that k-point, the undistorted cell's lowest empty orbital is 77% on B and 23% on Mg, counting only what lies within spheres about the atoms, which would miss much of it if it is s-like.", "No self-trapped electron was found. From the likeliest starting structure it spread too far to count as localised in both functionals, even when the forces that it exerts on the atoms were artificially increased. So the trapping energy is given as 0. A large polaron, wider than the cell, isn't ruled out."]}, "run_times": {"this_property": ["Our DFT code, r²SCAN single point (32 atoms, 45 k-points): 5 s on 4 vCPUs (AMD EPYC).", "Our DFT code, r²SCAN DFPT Γ-point phonons, permittivity and Born charges with their ground state (32 atoms, 72 k-points, further k-points of its own for the field's response): 1.8 min on 16 vCPUs (AMD EPYC).", "Our DFT code, r²SCAN DFPT Γ-point phonons with their ground state (32 atoms, 256 k-points): 62 s on 16 vCPUs (AMD EPYC)."]}}